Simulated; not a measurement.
{"formula": "Ba2CuAg3Sb4", "space_group": "P-4m2", "property": "relaxed structure and formation energy", "method": {"name": "r²SCAN+rVV10", "program": "dft"}, "notes": ["A learned potential took the relaxation's first steps, and DFT finished it. No distortion of lower symmetry was looked for, except any that an order of spins or orbitals brings, so the crystal may be unstable against one.", "The values with spin–orbit coupling rest on a further run, with no atom moved. All the others leave it out.", "The hull is built from a list of measured and predicted phases of these elements, in the same method. Most of those were relaxed by a learned potential and then loosely by DFT, which in a few left the potential's cell as it was.", "In our tests the cohesive energies of 22 transition metals missed by 0.4 eV per atom on average, and a compound carries its elements' errors in proportion.", "The states at the Fermi level are averaged over about 0.1 eV.", "A label such as Ag1 counts that element's sites, in the structure's order.", "The formation energy is relative to bcc Ba, fcc Cu, fcc Ag and rhombohedral Sb.", "Our list of phases has no other structure of this formula, so none was compared."], "structure": {"cell": {"a": 4.771, "c": 11.436}, "sites": [["Ba", "2g", 0, 0.5, 0.2379], ["Cu", "1a", 0, 0, 0], ["Ag", "1b", 0.5, 0.5, 0], ["Ag", "2g", 0, 0.5, 0.6381], ["Sb", "1c", 0.5, 0.5, 0.5], ["Sb", "1d", 0, 0, 0.5], ["Sb", "2g", 0, 0.5, 0.8766]], "relaxed_in": "r²SCAN+rVV10", "before_relaxation": {"source": "a calculated one from the Alexandria database", "space_group": "P-4m2", "cell": {"a": 4.857, "c": 11.518}, "sites": [["Ba", "2g", 0, 0.5, 0.2367], ["Cu", "1a", 0, 0, 0], ["Ag", "1b", 0.5, 0.5, 0], ["Ag", "2g", 0, 0.5, 0.6371], ["Sb", "1c", 0.5, 0.5, 0.5], ["Sb", "1d", 0, 0, 0.5], ["Sb", "2g", 0, 0.5, 0.8776]]}}, "values": {"formation_energy_eV_per_atom": -0.546, "energy_above_hull_meV_per_atom": 40, "cohesive_energy_eV_per_atom": 3.47, "band_gap_eV": 0.0, "states_at_fermi_level_per_eV_per_atom": 0.32, "unenhanced_sommerfeld_coefficient_mJ_per_K2_per_mol_of_atoms": 0.76, "density_g_per_cm3": 7.33, "volume_Å3_per_atom": 26.03, "magnetic_order": "none", "formation_energy_with_spin_orbit_eV_per_atom": -0.547, "band_gap_with_spin_orbit_eV": 0.0, "states_at_fermi_level_with_spin_orbit_per_eV_per_atom": 0.32, "dimensions_of_bonding": 3, "is_polar": false, "nearest_neighbours_Å": {"Ag–Sb": 2.73, "Cu–Sb": 2.77, "Ba–Cu": 3.62}, "neighbours": {"Ba": "2 Cu at 3.62 Å, 6 Ag (2 at 3.62 and 4 at 3.66 Å) and 8 Sb (4 at 3.62 and 4 at 3.83 Å) [1 more Sb at 4.13 Å]", "Cu": "4 Sb at 2.77 Å, 4 Ag at 3.37 Å and 4 Ba at 3.62 Å", "Ag1": "4 Sb at 2.77 Å, 4 Cu at 3.37 Å and 4 Ba at 3.62 Å", "Ag2": "5 Sb (1 at 2.73 and 4 at 2.86 Å) and 4 Ba at 3.66 Å", "Sb1 and Sb2": "4 Ag at 2.86 Å, 4 Sb at 3.37 Å and 4 Ba at 3.83 Å [distorted cuboctahedron]", "Sb3": "3 Ag (1 at 2.73 and 2 at 2.77 Å), 2 Cu at 2.77 Å and 4 Ba at 3.62 Å [1 more Ba at 4.13 Å]"}, "lowest_mixture_of_other_formulas": [{"formula": "BaAg2Sb2", "space_group": "C2/m", "share_of_atoms": 0.5, "formation_energy_eV_per_atom": -0.583, "structure_is_from": "our own calculations"}, {"formula": "BaCuAgSb2", "space_group": "P4/nmm", "share_of_atoms": 0.5, "formation_energy_eV_per_atom": -0.589, "structure_is_from": "OQMD"}], "energy_above_that_mixture_meV_per_atom": 40}, "notes_on_the_results": {"notes": ["No lower state came from starting with parallel spins."], "on_the_method": {"known_error": "On compounds with a large volume per atom in our tests, it missed measured formation enthalpies by 0.06 eV per atom and volumes by 1.7% on average. Its competing phases and elements may have used any of our builds. Put on one zero, their energies agreed within 0.13 meV per atom in nine of ten, but about one magnetic run in fifty ended in another state."}}, "run_times": {"relaxation_and_ground_state": ["The learned potential PET-MAD, first guess at the structure, which DFT may not use (10 atoms): 12 s on 4 vCPUs (AMD EPYC).", "r²SCAN+rVV10 single point, 5 runs (10 atoms): from 12 s (128 k-points, light settings) to 31 s (384 k-points) on 4 vCPUs (AMD EPYC), summing to 1.7 min.", "r²SCAN+rVV10 relaxation (10 atoms, 144 k-points, 5 steps): 13 s on 16 vCPUs (AMD EPYC).", "r²SCAN+rVV10 single point with band energies (10 atoms, 192 k-points, bands at 101 k-points): 19 s on 16 vCPUs (AMD EPYC).", "r²SCAN+rVV10 single point with density of states (10 atoms, 72 k-points, 576-point k-mesh for the density of states): 14 s on 16 vCPUs (AMD EPYC).", "r²SCAN+rVV10+SOC single point with density of states (10 atoms, 72 k-points, 576-point k-mesh for the density of states): 42 s on 16 vCPUs (AMD EPYC).", "Together these used 31 vCPU-minutes."]}}